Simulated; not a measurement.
{"formula": "Cu3PS4", "space_group": "Pmn2_1", "property": "point defect", "of": {"defect": "interstitial S"}, "method": {"name": "r²SCAN supercell at one k-point, searched from several starting structures in PBEsol, corrected for its size, and set against HSE06's band edges", "program": "VASP 6.6.1, with our DFT code for the band edges and the permittivity, and pydefect 0.10.1 for the correction", "known_error": "This sort of defect wasn't checked systematically, but donors' levels deeper than 0.1 eV were 0.4 eV from measured ones on average, and anion vacancies' 0.6 eV; formation energies were 0.5 eV off for Schottky and Frenkel pairs, nearly all in halides, and a like calculation of neutral oxygen vacancies was 0.8 eV off."}, "notes": ["Charges from 0 to −2 were calculated, in a supercell of 64 atoms whose images lie 11.3 Å apart. There, at one mean-value k-point, away from Γ, VASP relaxed nine defect structures with PBEsol, and then, with r²SCAN, the best at each charge that the defect held. A relaxation stops, often at its first step in the second functional, once it is predicted to gain under 4 meV more in the first or 8 meV in the second, and that gain is counted. One that runs out of steps may have up to 50 meV left. The size correction (after Kumagai and Oba) uses a static permittivity of 9.6 to 10.2 by axis.", "Each charge's spin was chosen in PBEsol, at a k-point that splits degenerate levels, so a higher one may be the true one. Only its likeliest places were calculated, so a lower one may have been missed. Only the nearest neighbours are listed, so longer bonds may be left out.", "The remaining notes are on the crystal's structure and ground state.", "r²SCAN puts Cu's and Ag's filled d levels too high, so such a compound's gap is typically 0.6 to 1.1 eV too narrow, and can close."], "caution": "Some of these results are doubtful; see the notes after them.", "structure": {"cell": {"a": 7.22, "b": 6.291, "c": 6.038}, "sites": [["Cu", "2a", 0, 0.1514, 0], ["Cu", "4b", 0.2471, 0.3248, 0.4924], ["P", "2a", 0, 0.8256, 0.5027], ["S", "2a", 0, 0.1355, 0.6231], ["S", "2a", 0, 0.8213, 0.158], ["S", "4b", 0.2372, 0.668, 0.6183]], "relaxed_in": "r²SCAN", "starting_structure": "a measured one from the Crystallography Open Database"}, "values": {"host_band_gap_eV": 2.24, "stable_charges": [0, -1], "further_charges_may_be_stable": true, "transition_levels": [{"charges": "0/-1", "above_valence_band_eV": 1.44, "below_conduction_band_eV": 0.81}], "formation_energy_with_fermi_level_at_valence_band_top_eV": {"0": 2.6, "-1": 4.03}, "formation_energy_with_fermi_level_in_mid_gap_eV": 2.6, "growth_for_these_energies": {"favours_the_defect": "most", "chemical_potentials_from_elements_at_0_K_eV": {"S": 0.0}, "in_equilibrium_with": ["elemental S"]}, "opposite_growth": {"chemical_potentials_from_elements_at_0_K_eV": {"S": -0.65}, "in_equilibrium_with": ["solid Cu₃S₂ (structure by analogy)", "solid Cu₂P from Alexandria"], "adds_to_formation_energy_eV": 0.65}, "unpaired_electrons": {"0": 0, "-1": 1}, "capture_of_a_carrier": {"charge_before": -1, "captures": "hole", "zero_phonon_line_eV": 1.44, "relaxation_energy_eV": 0.21, "mean_phonon_energy_meV": 27, "huang_rhys_factor": 7.7, "classical_barrier_to_nonradiative_capture_eV": 1.83, "emission_peak_if_radiative_eV": 1.23, "emission_width_at_300_K_eV": 0.25}}, "ground_state": {"method": "r²SCAN", "program": "our DFT code", "energy_above_hull_meV_per_atom": 0, "magnetic_order": "none"}, "notes_on_the_results": {"notes": ["Aligned by the mean electrostatic potential, HSE06's valence-band top lies 0.69 eV below r²SCAN's, and its conduction-band bottom 0.15 eV above r²SCAN's, whose gap is 1.40 eV with the supercell's settings. Unless it is said below, a deep level stays put while those edges move, so its depth changes by that edge's shift.", "At a charge of −1, with one unpaired electron and 75% of the atoms' spin on three S and two Cu, it has 1 P at 2.08 Å and 2 Cu at 2.24 Å. At a charge of 0, it has 1 P at 2.06 Å and 2 Cu at 2.23 Å.", "At a charge of −2 it or the atoms near it can rearrange, but the best such structure that was found misses being stable by 0.44 eV where it comes nearest: it has 1 S at 2.02 Å, 1 Cu at 2.30 Å and 1 P at 2.30 Å, and one S atom has moved 1.2 Å off its site.", "At a charge of −1 the defect can capture a hole from the valence-band top, which frees 1.44 eV. The atoms then move, by 3.1 amu^½ Å in mass-weighted distance, and give 0.21 eV to phonons, so the emission peaks at 1.23 eV. Of that relaxation, 0.03 eV is the correction for the cell's size, mostly for the ions' polarisation beyond it. The motion and its forces are only those within the cell. By the forces that set off that motion, the phonons' mean energy is 27 meV, and so the Huang–Rhys factor is 7.7. That makes the band 0.17 eV wide at half its height in the cold, and 0.25 eV at 300 K. The two states' parabolas cross 1.8 eV up, which is the classical barrier to capture without light. Any error in HSE06's gap passes into these energies. Stiff modes rule the phonons' mean energy, so the Huang–Rhys factor is a lower bound. In our tests in GaN, this method's emission peaks were 0.15 to 0.9 eV too low.", "No run was made at a positive charge, since the search stops where PBEsol shows no level of the defect's own for more holes, so such a state isn't ruled out.", "These numbers aren't settled, and are only for information. With the Fermi level at the valence-band top, the formation energy came out at 6.71 eV at a charge of −2."]}, "run_times": {"this_property": ["Our DFT code, r²SCAN single point (16 atoms, 36 k-points): 8 s on 4 vCPUs (AMD EPYC).", "Our DFT code, HSE06 single point with band energies (16 atoms, 54 k-points, bands at 3 k-points): 85 s on 16 vCPUs (AMD EPYC).", "Our DFT code, r²SCAN single point with band energies (16 atoms, 64 k-points, bands at 4 k-points): 13 s on 4 vCPUs (AMD EPYC).", "Our DFT code, r²SCAN DFPT Γ-point phonons, permittivity and Born charges with their ground state (16 atoms, 96 k-points, further k-points of its own for the field's response): 80 s on 16 vCPUs (AMD EPYC).", "pydefect, finite-size charge corrections, 7 runs: 2 to 3 s each on 4 vCPUs, summing to 15 s.", "Its runs, timed or not, include those on the perfect crystal, and any on an element, but not those behind its hull of competing phases."]}}